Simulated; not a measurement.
{"formula": "BaCrRuP2", "space_group": "I-4m2", "property": "orbital make-up of the electronic states", "method": {"name": "r²SCAN, with Löwdin's projections of the states", "program": "our DFT code", "known_error": "In our tests on 61 crystals, our DFT code and VASP agreed within 0.05 eV on a centre and 1 point on a share nine times in ten, but another choice of orbitals often changes a share by 10 to 60% of itself, and typically moves a centre by 0.1 eV, or by 0.3 for an early metal's d and 0.7 for a metal's p."}, "notes": ["Our DFT code projects the states on free atoms' orbitals, made orthogonal by Löwdin's method, and our own script averages over energy, so counts and shares are approximate.", "A shell's centre is the mean energy of the middle 80% of its filled states, over all its element's atoms, and its marks are the means around their 10% and 90% points. Its count includes its share of the bonds, so a formally empty shell has one too.", "Energies are from the Fermi level, and states are counted down to −12 eV, or −17 for Ba 5p, Cr 3d and P 3p. A shell may have gaps between its marks, so its centre is a mean and needn't be a level. Weight in a distant band can pull a mark far out, and the centre too.", "Densities of states are of both spins, and are converged to about 5%, except beside narrow peaks and in dips. Those at the Fermi level are averaged over about 0.1 eV, so beside a steep edge they take in its tail.", "The rest of the states lies in shells that aren't named, such as most elements' outer s, or in no orbital, as between the atoms. Most metals' empty p shells aren't projected on, so their neighbours' counts and shares take in part of that weight.", "The empty d shell of Ba is projected on for the shares, and not for the counts.", "The d shell of Ba is wide enough to take in part of the neighbours' states, so its weight at the Fermi level can be too high.", "These states are calculated without spin–orbit coupling, which would split Ba 5p.", "The remaining notes are on the crystal's structure and ground state.", "r²SCAN puts the magnetic metals Cr, Fe and Co too low in energy beside many of their compounds, so one that has been made can seem unstable, most of all where that element is among its competing phases.", "r²SCAN can give a metal moments that are too large, or that the real one lacks, and can choose the wrong order."], "values": {"filled_shells": {"Ba 5p": {"electrons_per_atom": 6.0, "centre_eV": -13.96, "lower_mark_eV": -14.4, "upper_mark_eV": -13.1}, "Cr 3d": {"electrons_per_atom": 5.2, "centre_eV": -2.3, "lower_mark_eV": -5.4, "upper_mark_eV": -0.8}, "Ru 4d": {"electrons_per_atom": 7.5, "centre_eV": -2.92, "lower_mark_eV": -5.7, "upper_mark_eV": -0.8}, "P 3p": {"electrons_per_atom": 3.9, "centre_eV": -3.99, "lower_mark_eV": -5.5, "upper_mark_eV": -1.5}}, "states_at_the_fermi_level_per_eV_per_atom": 0.37, "mean_states_per_eV_per_atom_in_ranges_from_the_fermi_level": {"−1.5 to 0 eV": 0.67, "−0.3 to 0 eV": 0.35, "0 to 0.3 eV": 0.4, "0 to 1.5 eV": 0.61}, "shares_at_the_fermi_level_percent": {"Ru 4d": 32, "Cr 3d": 24, "P 3p": 21, "Ba 5d": 15, "the rest": 9}, "states_at_the_fermi_level_per_eV_per_atom_of_its_element": {"Ba 5d": 0.27, "Cr 3d": 0.43, "Ru 4d": 0.58, "P 3p": 0.19}}, "structure": {"cell": {"a": 4.003, "c": 12.524}, "sites": [["Ba", "2a", 0, 0, 0], ["Cr", "2c", 0, 0.5, 0.25], ["Ru", "2d", 0, 0.5, 0.75], ["P", "4e", 0, 0, 0.3467]], "relaxed_in": "r²SCAN", "starting_structure": "a calculated one from the Alexandria database"}, "ground_state": {"method": "r²SCAN", "program": "our DFT code", "energy_above_hull_meV_per_atom": 19, "magnetic_order": "antiferromagnetic"}, "notes_on_the_results": {"notes": ["Within 1.5 eV of the Fermi level the density of states, per eV and atom and averaged over about 0.1 eV, is highest (1.31) at +1.35 eV. Within 1.5 eV of the Fermi level it is lowest (0.35) at −0.15 eV."]}, "run_times": {"this_property": ["Our DFT code, r²SCAN single point with density of states, 2 runs (10 atoms, 243 k-points, 1,536-point k-mesh for the density of states, spin-polarised): 29 to 42 s each on 16 vCPUs.", "Of these, the runs added for the analysis of the shells (methods run: r²SCAN) used 7.7 vCPU-minutes.", "Of these, the runs added for the analysis of the Fermi level (methods run: r²SCAN) used 11 vCPU-minutes.", "A calculation may also rest on runs that weren't added for it."]}}